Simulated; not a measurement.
{"series": "Responses to fields and strains: Hf0.5Zr0.5O2 with n Ge on cation sites and n Ti on cation sites, in a cell of 32 formula units, stress-free", "what_changes": "the number n", "about": "These values are gathered from the members' own records, and the series may have further members that aren't given here. A pair of members is compared in the methods that have both. The methods disagree on it if two put it in opposite orders, each by more than any stated margin, and it's otherwise too close to tell if one is within that margin. Signs are counted likewise. A percentage is null where the mean size is within the margin. Agreement between methods doesn't show that they're right.", "quantities": [{"quantity": "the polar phase's mean static permittivity", "methods_and_checks": ["DFT, for one domain at 0 K, from structures that the learned potential PET-MAD proposed. Each functional has its own relaxations. Against measurements, the static permittivity of stress-free cells in r²SCAN+rVV10 had errors of −31 to +145% (8 values) in HfO2 and its alloys and −11 to +27% (6 values) in ZrO2 and its alloys."], "members": [{"member": "n = 0 (Hf16Zr16O64)", "r²SCAN+rVV10": 22.9, "r²SCAN": 23.6, "PBEsol": 24.2, "LDA": 22.7, "HSE06": 22.7}, {"member": "n = 1 (Hf15Zr15GeTiO64)", "r²SCAN+rVV10": 25.0, "r²SCAN": 26.1, "PBEsol": 26.4, "LDA": 24.4, "HSE06": 25.1}, {"member": "n = 2 (Hf14Zr14Ge2Ti2O64)", "note": "In HSE06 the polar cell lies 34% of the way from the pure phase to the tetragonal phase, so its piezoelectric constants can be far from an undistorted one's.", "r²SCAN+rVV10": 27.9, "r²SCAN": 32.7, "PBEsol": 28.8, "LDA": 26.4, "HSE06": 29.5}], "agreement": {"margin": 0.3, "all methods": {"on_each_member's_sign": {"agree": 3, "disagree": 0}, "on_each_pair's_order": {"agree": 3, "disagree": 0}}, "r²SCAN against r²SCAN+rVV10": {"on_each_member's_sign": {"agree": 3, "disagree": 0}, "on_each_pair's_order": {"agree": 3, "disagree": 0}, "mean_difference": 2.2, "mean_absolute_difference_as_percent_of_the_mean_size": 8.7, "mean_absolute_difference_in_changes_between_members_as_percent_of_their_mean_size": 82.0}, "PBEsol against r²SCAN+rVV10": {"on_each_member's_sign": {"agree": 3, "disagree": 0}, "on_each_pair's_order": {"agree": 3, "disagree": 0}, "mean_difference": 1.2, "mean_absolute_difference_as_percent_of_the_mean_size": 4.7, "mean_absolute_difference_in_changes_between_members_as_percent_of_their_mean_size": 10.0}, "LDA against r²SCAN+rVV10": {"on_each_member's_sign": {"agree": 3, "disagree": 0}, "on_each_pair's_order": {"agree": 3, "disagree": 0}, "mean_difference": -0.767, "mean_absolute_difference_as_percent_of_the_mean_size": 3.0, "mean_absolute_difference_in_changes_between_members_as_percent_of_their_mean_size": 26.0}, "HSE06 against r²SCAN+rVV10": {"on_each_member's_sign": {"agree": 3, "disagree": 0}, "on_each_pair's_order": {"agree": 3, "disagree": 0}, "mean_difference": 0.5, "mean_absolute_difference_as_percent_of_the_mean_size": 2.5, "mean_absolute_difference_in_changes_between_members_as_percent_of_their_mean_size": 36.0}}}, {"quantity": "the polar phase's e33, in C/m²", "methods_and_checks": ["DFT, for one domain at 0 K, from structures that the learned potential PET-MAD proposed. Each functional has its own relaxations. Signs are for an axis along the polarisation, as counted from the fluorite structure. This quantity wasn't checked against measurements in HfO2 or ZrO2."], "members": [{"member": "n = 0 (Hf16Zr16O64)", "r²SCAN+rVV10": -1.52, "r²SCAN": -1.37, "PBEsol": -1.44, "LDA": -1.61, "HSE06": -1.35}, {"member": "n = 1 (Hf15Zr15GeTiO64)", "r²SCAN+rVV10": -1.86, "r²SCAN": -1.75, "PBEsol": -1.74, "LDA": -1.78, "HSE06": -1.71}, {"member": "n = 2 (Hf14Zr14Ge2Ti2O64)", "note": "In HSE06 the polar cell lies 34% of the way from the pure phase to the tetragonal phase, so its piezoelectric constants can be far from an undistorted one's.", "r²SCAN+rVV10": -2.22, "r²SCAN": -3.45, "PBEsol": -1.98, "LDA": -2.15, "HSE06": -3.11}], "agreement": {"margin": 0.015, "all methods": {"on_each_member's_sign": {"agree": 3, "disagree": 0}, "on_each_pair's_order": {"agree": 3, "disagree": 0}}, "r²SCAN against r²SCAN+rVV10": {"on_each_member's_sign": {"agree": 3, "disagree": 0}, "on_each_pair's_order": {"agree": 3, "disagree": 0}, "mean_difference": -0.323, "mean_absolute_difference_as_percent_of_the_mean_size": 26.6, "mean_absolute_difference_in_changes_between_members_as_percent_of_their_mean_size": 197.1}, "PBEsol against r²SCAN+rVV10": {"on_each_member's_sign": {"agree": 3, "disagree": 0}, "on_each_pair's_order": {"agree": 3, "disagree": 0}, "mean_difference": 0.147, "mean_absolute_difference_as_percent_of_the_mean_size": 7.9, "mean_absolute_difference_in_changes_between_members_as_percent_of_their_mean_size": 22.9}, "LDA against r²SCAN+rVV10": {"on_each_member's_sign": {"agree": 3, "disagree": 0}, "on_each_pair's_order": {"agree": 3, "disagree": 0}, "mean_difference": 0.02, "mean_absolute_difference_as_percent_of_the_mean_size": 4.3, "mean_absolute_difference_in_changes_between_members_as_percent_of_their_mean_size": 24.3}, "HSE06 against r²SCAN+rVV10": {"on_each_member's_sign": {"agree": 3, "disagree": 0}, "on_each_pair's_order": {"agree": 3, "disagree": 0}, "mean_difference": -0.19, "mean_absolute_difference_as_percent_of_the_mean_size": 21.6, "mean_absolute_difference_in_changes_between_members_as_percent_of_their_mean_size": 151.4}}}, {"quantity": "the polar phase's d33 with its plane clamped, in pm/V", "methods_and_checks": ["DFT, for one domain at 0 K, from structures that the learned potential PET-MAD proposed. Each functional has its own relaxations. Signs are for an axis along the polarisation, as counted from the fluorite structure. This quantity wasn't checked against measurements in HfO2 or ZrO2."], "members": [{"member": "n = 0 (Hf16Zr16O64)", "r²SCAN+rVV10": -3.88, "r²SCAN": -3.48, "PBEsol": -3.82, "LDA": -4.16, "HSE06": -3.32}, {"member": "n = 1 (Hf15Zr15GeTiO64)", "r²SCAN+rVV10": -4.9, "r²SCAN": -4.61, "PBEsol": -4.76, "LDA": -4.62, "HSE06": -4.38}, {"member": "n = 2 (Hf14Zr14Ge2Ti2O64)", "note": "In HSE06 the polar cell lies 34% of the way from the pure phase to the tetragonal phase, so its piezoelectric constants can be far from an undistorted one's. The polar phase's softest strain has a modulus of 57 GPa in r²SCAN+rVV10, 20 GPa in r²SCAN, 56 GPa in PBEsol, 71 GPa in LDA and 18 GPa in HSE06, so the constants d that involve it are uncertain.", "r²SCAN+rVV10": -6.02, "r²SCAN": -13.25, "PBEsol": -5.49, "LDA": -5.73, "HSE06": -9.76}], "agreement": {"margin": 0.05, "all methods": {"on_each_member's_sign": {"agree": 3, "disagree": 0}, "on_each_pair's_order": {"agree": 3, "disagree": 0}}, "r²SCAN against r²SCAN+rVV10": {"on_each_member's_sign": {"agree": 3, "disagree": 0}, "on_each_pair's_order": {"agree": 3, "disagree": 0}, "mean_difference": -2.18, "mean_absolute_difference_as_percent_of_the_mean_size": 53.5, "mean_absolute_difference_in_changes_between_members_as_percent_of_their_mean_size": 356.5}, "PBEsol against r²SCAN+rVV10": {"on_each_member's_sign": {"agree": 3, "disagree": 0}, "on_each_pair's_order": {"agree": 3, "disagree": 0}, "mean_difference": 0.243, "mean_absolute_difference_as_percent_of_the_mean_size": 4.9, "mean_absolute_difference_in_changes_between_members_as_percent_of_their_mean_size": 22.0}, "LDA against r²SCAN+rVV10": {"on_each_member's_sign": {"agree": 3, "disagree": 0}, "on_each_pair's_order": {"agree": 3, "disagree": 0}, "mean_difference": 0.0967, "mean_absolute_difference_as_percent_of_the_mean_size": 5.7, "mean_absolute_difference_in_changes_between_members_as_percent_of_their_mean_size": 26.6}, "HSE06 against r²SCAN+rVV10": {"on_each_member's_sign": {"agree": 3, "disagree": 0}, "on_each_pair's_order": {"agree": 3, "disagree": 0}, "mean_difference": -0.887, "mean_absolute_difference_as_percent_of_the_mean_size": 32.6, "mean_absolute_difference_in_changes_between_members_as_percent_of_their_mean_size": 200.9}}}, {"quantity": "the tetragonal phase's mean static permittivity", "methods_and_checks": ["DFT, for one domain at 0 K, from structures that the learned potential PET-MAD proposed. Each functional has its own relaxations. Against measurements, the static permittivity of stress-free cells in r²SCAN+rVV10 had errors of −31 to +145% (8 values) in HfO2 and its alloys and −11 to +27% (6 values) in ZrO2 and its alloys."], "members": [{"member": "n = 0 (Hf16Zr16O64)", "r²SCAN+rVV10": 60.2, "r²SCAN": 77.3, "PBEsol": 63.4, "LDA": 46.2, "HSE06": 62.9}, {"member": "n = 1 (Hf15Zr15GeTiO64)", "note": "In HSE06 the tetragonal cell has distorted with the cell's own period, and only 73% of the Hf and Zr that could have eight bonds keep them. That can halve its permittivity. The other methods are in a less distorted form. In r²SCAN+rVV10 the tetragonal cell would deform if it were wholly free, so its permittivity is only that of a held cell. The other methods weren't tested for that.", "PBEsol": 64.1, "LDA": 42.7, "HSE06": 45.8}, {"member": "n = 2 (Hf14Zr14Ge2Ti2O64)", "note": "In r²SCAN, PBEsol, LDA and HSE06 the tetragonal cell has distorted with the cell's own period, and only 21 to 71% of the Hf and Zr that could have eight bonds keep them. That can halve its permittivity. In r²SCAN+rVV10 the tetragonal cell would deform if it were wholly free, so its permittivity is only that of a held cell. The other methods weren't tested for that. The tetragonal phase's atoms moved further after its cell was relaxed, which leaves a stress of 0.5 GPa in LDA.", "PBEsol": 45.7, "LDA": 40.7, "HSE06": 22.6}]}, {"quantity": "the monoclinic phase's mean static permittivity", "methods_and_checks": ["DFT, for one domain at 0 K, from structures that the learned potential PET-MAD proposed. Each functional has its own relaxations. Against measurements, the static permittivity of stress-free cells in r²SCAN+rVV10 had errors of −31 to +145% (8 values) in HfO2 and its alloys and −11 to +27% (6 values) in ZrO2 and its alloys."], "members": [{"member": "n = 0 (Hf16Zr16O64)", "r²SCAN+rVV10": 18.5, "r²SCAN": 18.8, "PBEsol": 19.4, "LDA": 18.5, "HSE06": 18.1}, {"member": "n = 1 (Hf15Zr15GeTiO64)", "r²SCAN+rVV10": 19.3, "r²SCAN": 19.8, "PBEsol": 20.1, "LDA": 19.1, "HSE06": 19.2}, {"member": "n = 2 (Hf14Zr14Ge2Ti2O64)", "r²SCAN+rVV10": 21.1, "r²SCAN": 21.1, "PBEsol": 21.8, "LDA": 20.1, "HSE06": 20.5}], "agreement": {"margin": 0.2, "all methods": {"on_each_member's_sign": {"agree": 3, "disagree": 0}, "on_each_pair's_order": {"agree": 3, "disagree": 0}}, "r²SCAN against r²SCAN+rVV10": {"on_each_member's_sign": {"agree": 3, "disagree": 0}, "on_each_pair's_order": {"agree": 3, "disagree": 0}, "mean_difference": 0.267, "mean_absolute_difference_as_percent_of_the_mean_size": 1.4, "mean_absolute_difference_in_changes_between_members_as_percent_of_their_mean_size": 19.2}, "PBEsol against r²SCAN+rVV10": {"on_each_member's_sign": {"agree": 3, "disagree": 0}, "on_each_pair's_order": {"agree": 3, "disagree": 0}, "mean_difference": 0.8, "mean_absolute_difference_as_percent_of_the_mean_size": 4.1, "mean_absolute_difference_in_changes_between_members_as_percent_of_their_mean_size": 7.7}, "LDA against r²SCAN+rVV10": {"on_each_member's_sign": {"agree": 3, "disagree": 0}, "on_each_pair's_order": {"agree": 3, "disagree": 0}, "mean_difference": -0.4, "mean_absolute_difference_as_percent_of_the_mean_size": 2.0, "mean_absolute_difference_in_changes_between_members_as_percent_of_their_mean_size": 38.5}, "HSE06 against r²SCAN+rVV10": {"on_each_member's_sign": {"agree": 3, "disagree": 0}, "on_each_pair's_order": {"agree": 3, "disagree": 0}, "mean_difference": -0.367, "mean_absolute_difference_as_percent_of_the_mean_size": 1.9, "mean_absolute_difference_in_changes_between_members_as_percent_of_their_mean_size": 19.2}}}]}